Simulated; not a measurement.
{"formula": "ZnCrP2O7", "space_group": "P-1", "property": "Bader charges", "method": {"name": "r²SCAN+U (U = 1 eV on Cr), with Bader's analysis of the density", "program": "our DFT code", "known_error": "In our tests on over 100 crystals, our DFT code's and VASP's mean charges of an element differed by 0.01 e in the median, and by about 0.3 e at most, in perchlorates, where our DFT code's match a calculation with all the electrons."}, "notes": ["Sites are numbered by element in the order of the structure's list, and are given only where an element's atoms differ by 0.05 e or more.", "A Bader charge is not an oxidation state: in a salt it's usually smaller, and in an alloy it also counts how the atoms share the space.", "Our own script averages the atoms' charges, and gives any maximum of the density on a bond between two like atoms of a non-metal or metalloid to those atoms.", "The remaining notes are on the crystal's structure and ground state.", "In our tests on oxides, the gap in r²SCAN with a U missed measured ones by 0.5 eV on average, and was about as often too wide as too narrow.", "r²SCAN+U can choose the wrong magnetic order, or give one to a crystal that really has none."], "structure": {"cell": {"a": 6.24, "b": 6.359, "c": 7.136, "alpha": 69.93, "beta": 75.1, "gamma": 81.16}, "sites": [["Zn", "2i", 0.0681, 0.212, 0.3058], ["Cr", "2i", 0.3265, 0.407, 0.7256], ["P", "2i", 0.1656, 0.7106, 0.2649], ["P", "2i", 0.3921, 0.8626, 0.8202], ["O", "2i", 0.0054, 0.5619, 0.2468], ["O", "2i", 0.048, 0.87, 0.3847], ["O", "2i", 0.2528, 0.718, 0.7684], ["O", "2i", 0.257, 0.8761, 0.0446], ["O", "2i", 0.3494, 0.562, 0.3565], ["O", "2i", 0.385, 0.1032, 0.6879], ["O", "2i", 0.3789, 0.2458, 0.1533]], "relaxed_in": "r²SCAN+U (U = 1 eV on Cr)", "starting_structure": "a calculated one from the Materials Project"}, "values": {"mean_charges_e": {"Zn": 1.45, "Cr": 1.54, "P": 3.89, "O": -1.54}, "charges_of_unlike_sites_e": {"O1": -1.53, "O2": -1.5, "O3": -1.52, "O4": -1.62, "O5": -1.55, "O6": -1.53, "O7": -1.52}, "mean_basin_volumes_Å3": {"Zn": 10.4, "Cr": 11.5, "P": 2.8, "O": 14.4}}, "ground_state": {"method": "r²SCAN+U", "program": "our DFT code", "energy_above_hull_meV_per_atom": 40, "magnetic_order": "antiferromagnetic"}, "notes_on_the_results": {"notes": ["The remaining notes are on the crystal's structure and ground state.", "Another structure of this formula, one from the Materials Project in space group P-1 too but with its atoms arranged differently, lies 12 meV per atom below the crystal."]}, "run_times": {"this_property": ["Our DFT code, r²SCAN+U single point with Bader charges (22 atoms, 168 k-points, spin-polarised): 2.8 min on 16 vCPUs (Intel Xeon)."]}}